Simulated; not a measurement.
{"formula": "In4As3P", "space_group": "P-43m", "property": "vacancy", "of": {"defect": "In vacancy", "ends_as": "As on In's site beside a vacancy of As", "charge": 0}, "method": {"name": "r²SCAN+rVV10 supercell, relaxed in a fixed cell", "program": "dft", "known_error": "In 25 pure metals the vacancy's energy was 0.3 eV from the measured one on average and up to 1.1 eV off, and five vacancies other than O's in compounds with a gap were 0.2 to 1.1 eV too low; no alloy or metallic compound was checked, and of magnetic compounds only two oxides, whose O vacancies were 0.3 and 0.9 eV too high."}, "notes": ["It is in a supercell of 64 atoms that repeats every 12.1 Å.", "In the compound the chemical potential of In is at most its element's, and wherever it is lower, the vacancy costs less by as much.", "This functional tends to spread electrons that may really be localised, with a distortion and a deep level, and no starting structure was made to localise a single one.", "Only the neutral defect was calculated, though in a crystal with a gap a charged one may cost less."], "caution": "Some of these results are doubtful; see the notes after them.", "values": {"formation_energy_with_its_atom_put_in_its_element_eV": 3.45, "the_same_with_no_atom_moved_eV": 4.34, "element_as": "fcc In (space group Fm-3m)", "change_of_net_moment_muB": 0.9}, "structure": {"cell": {"a": 6.032}, "sites": [["In", "4e", 0.246, 0.246, 0.246], ["As", "3c", 0, 0.5, 0.5], ["P", "1a", 0, 0, 0]], "relaxed_in": "r²SCAN+rVV10", "starting_structure": "an ordered model of a disordered alloy, made by putting other elements into a structure from the Materials Project or the Crystallography Open Database and relaxing it with the learned potential PET-OMat"}, "ground_state": {"method": "r²SCAN+rVV10", "program": "dft", "energy_above_hull_meV_per_atom": 3, "magnetic_order": "none"}, "notes_on_the_results": {"notes": ["Relaxing moves the nearest atoms: 1 P by 0.14 Å inwards; 3 As by 0.18 to 2.52 Å inwards. One As atom moves into the empty site and leaves its own, so the defect is an antisite beside a vacancy of As. The distances that shorten by 0.4 Å or more, to under 3.6 Å, are 2 As–As from 4.27 to 2.52 Å, 1 As–P from 4.27 to 2.40 Å and 2 In–In from 4.27 to 3.27 Å.", "The crystal's gap in r²SCAN+rVV10 is 0.35 eV, and the vacancy leaves 1.0 electrons in the conduction band or near it. Electrons or holes crowd the band of so small a cell, and an estimate of that, 0.16 eV, has been taken off the energy. Even so, the vacancy's energy can lie 0.5 eV from a lone one's.", "A learned potential (PET-OMat) gave DFT its first guess, and found no other low minimum by pushing the atoms around this vacancy. Four further starting structures for DFT had a new bond between two of the vacancy's anions, or one anion moved into the empty site. One of the second kind gave the lowest form. Such a search can miss a still lower form. Also relaxed: the same site from a starting structure with an anion in the empty site, 0.13 eV higher (its largest move is P's 2.64 Å, its shortest new contact is As–P at 2.39 Å and its highest filled level lies about 0.7 eV above the valence band); the same site from its first guess, 0.46 eV higher (its largest move is As's 0.38 Å); the same site from a starting structure with bonded anions, 0.87 eV higher (its largest move is As's 1.51 Å and its shortest new contact is As–P at 2.47 Å). Part of that comparison is only on the relaxation's coarser k-points.", "The remaining notes are on the crystal's structure and ground state.", "In r²SCAN+rVV10, a gap as narrow as this crystal's is often half the real one, or less."]}, "run_times": {"this_property": ["The learned potential PET-OMat, relaxations of a supercell with a vacancy (63 atoms, 1 defect position): 46 s on 16 vCPUs (AMD EPYC).", "r²SCAN+rVV10 relaxation in a fixed cell, 9 runs (2×2×2 k-mesh): from 28 s (63 atoms, 4 steps) to 3.2 min (63 atoms, spin-polarised, 2 steps) on 16 vCPUs, summing to 16 min.", "r²SCAN+rVV10 single point, 17 runs (63 atoms): from 27 s (2×2×2 k-mesh) to 11 min (3×3×3 k-mesh, spin-polarised) on 16 vCPUs, summing to 57 min.", "r²SCAN+rVV10 single point, 4 runs: from 8 s (8 atoms, 4×4×4 k-mesh) to 9.8 min (63 atoms, 2×2×2 k-mesh, spin-polarised) on 4 vCPUs, summing to 15 min.", "Together these used 21 vCPU-hours.", "Its runs, timed or not, include those on the perfect crystal, but not any shared ones behind its element's energy."]}}